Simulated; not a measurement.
{"formula": "GaS", "space_group": "P6_3/mmc", "property": "the electronic and static permittivities, Born charges and optical vibrations at Γ", "method": {"name": "the dielectric response, starting from the crystal as relaxed in r²SCANh", "program": "our DFT code", "run_in": "r²SCANh", "by_quantity": ["birefringence: r²SCANh, of the electrons alone, at long wavelengths; in size", "refractive index: r²SCANh, of the electrons alone, at long wavelengths"], "in_general": "Perturbation theory gives the electronic permittivity and, except in most magnets, the Born charges. Where it can't take the ground state's functional, another stands in. Harmonic vibrations give the ions' part. Against measurements, r²SCAN's electronic permittivity was typically 5% off (HSE06's 2%), at worst 31% high or 66% low, and the top frequency 3%. Across 120 crystals, r²SCAN's static permittivity was typically 4% off below 20, and 21% above. Our DFT code gives the electrons' response and force constants. A repeat uses VASP. Our own scripts take slopes where runs give only forces or Berry phases, impose symmetry and sum rules, find the modes, and apply Gonze and Lee's formulas.", "caveats": ["Our DFT code calculated the response to a field and the vibrations at Γ by perturbation theory in r²SCANh, for the relaxed crystal. The force constants come from a coarser k-mesh than usual, and are corrected by the change that r²SCAN shows between the two. The field's k-mesh was a little too coarse. So the response is corrected by two thirds of the change that r²SCAN shows from that mesh to a converged one, since HSE06's electronic permittivity changed by about that share in our tests."]}, "caution": "Some of these results are doubtful; see the notes after them.", "structure": {"cell": {"a": 3.589, "c": 16.121}, "sites": [["Ga", "4f", "1/3", "2/3", 0.1742], ["S", "4f", "1/3", "2/3", 0.6084]], "relaxed_in": "r²SCANh", "starting_structure": "a measured one from the Crystallography Open Database"}, "values": {"electronic_permittivity": 5.35, "static_permittivity": 7.4, "refractive_index": 2.314, "birefringence": 0.389, "lowest_optical_vibration_at_Γ_in_cm⁻¹": 16, "highest_vibration_at_Γ_without_the_longitudinal_shift_in_cm⁻¹": 367, "highest_vibration_at_Γ_with_the_longitudinal_shift_in_cm⁻¹": 367}, "notes_on_the_results": {"notes": ["Our DFT code calculated the response to a field and the vibrations at Γ by perturbation theory in r²SCANh, for the relaxed crystal. The force constants come from a coarser k-mesh than usual, and are corrected by the change that r²SCAN shows between the two. The field's k-mesh was a little too coarse. So the response is corrected by two thirds of the change that r²SCAN shows from that mesh to a converged one, since HSE06's electronic permittivity changed by about that share in our tests. Uncorrected, its mean is 5.26.", "Electronic permittivity ε∞, with the ions held: 5.93 in the plane of a and b and 4.19 along c, with a mean of 5.35. Well below the gap and above the vibrations, the mean gives a refractive index of 2.314, and the birefringence is 0.389, with the lower index for a field along c.", "Born charges in e, as means over directions: Ga +1.82 (principal values +0.89, +2.28 and +2.28), S −1.82 (principal values −2.28, −2.28 and −0.89).", "Static permittivity, with the ions free and the cell held: 8.87 in the plane of a and b and 4.56 along c, with a mean of 7.44. Of the 2.09 that the ions add to the mean, 1.96 comes from the vibration at 297 cm⁻¹ (kinetic energy 69% S and 31% Ga). The polar vibrations' mean frequency, weighted by what each adds and taken over inverse squares, is 298 cm⁻¹.", "Optical vibrations at Γ, without the longitudinal shift, in cm⁻¹: 16 (×2), 27, 74 (×2), 76 (×2), 183, 186, 292 (×2), 293 (×2), 297* (×2), 297 (×2), 326*, 342, 366, 367. Those marked * are infrared-active. The lowest one's kinetic energy is 69% Ga and 31% S, and the highest one's 53% Ga and 47% S. With the field that a long polar wave brings, the polar vibrations reach 363 cm⁻¹ at most, so the highest frequency is still the 367 of one that isn't polar.", "The lowest frequency is too near zero to tell whether the crystal would distort, since for such a vibration a real one under 20 cm⁻¹ can't be told from an imaginary one."], "on_the_method": {"caveats": ["The lowest frequency is too near zero to tell whether the crystal would distort, since for such a vibration a real one under 20 cm⁻¹ can't be told from an imaginary one."]}}, "run_times": {"this_calculation": ["Our DFT code, r²SCANh DFPT Γ-point phonons with their ground state (8 atoms, 98 k-points): 1.7 min on 32 vCPUs (AMD EPYC).", "Our DFT code, r²SCAN DFPT Γ-point phonons with their ground state, 2 runs (8 atoms): 23 s (98 k-points) and 31 s (128 k-points) on 16 vCPUs (Intel Xeon).", "Our DFT code, r²SCANh single point (8 atoms, 50 k-points): 28 s on 16 vCPUs (Intel Xeon).", "Our DFT code, r²SCANh DFPT permittivity and Born charges with their ground state (8 atoms, 50 k-points): 90 s on 16 vCPUs (Intel Xeon).", "Our DFT code, r²SCAN DFPT permittivity and Born charges with their ground state (8 atoms, 50 k-points): 25 s on 4 vCPUs (AMD EPYC).", "Our DFT code, r²SCAN DFPT permittivity and Born charges with their ground state (8 atoms, 128 k-points, 128-point k-mesh for the field's response in a reduced basis): 63 s on 16 vCPUs (Intel Xeon).", "Together these used 2.0 vCPU-hours."]}}